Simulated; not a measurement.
{"formula": "Cd2Si2As3P", "space_group": "C2", "property": "electric field gradients and quadrupole couplings", "method": {"name": "r²SCAN", "program": "dft", "known_error": "In our tests on 74 crystals, 83 quadrupole couplings of various elements lay typically 10% from the measured ones, and within 25% four times in five, though small ones can be far off."}, "notes": ["The gradients are for atoms at rest. Vzz is the tensor's principal value of largest size. A coupling is the size of eQVzz/h, for the isotope's tabulated quadrupole moment Q (Stone, IAEA, INDC(NDS)-0833, 2021). A site's number counts its element's sites in the structure's order.", "The remaining notes are on the crystal's structure and ground state.", "The gap in r²SCAN is typically 20 to 30% too narrow, by our tests."], "caution": "Some of these results are doubtful; see the notes after them.", "structure": {"cell": {"a": 12.241, "b": 5.881, "c": 5.842, "beta": 117.92}, "sites": [["Cd", "4c", 0.1211, 0, 0.8629], ["Si", "4c", 0.123, 0.5133, 0.3782], ["As", "2a", 0, 0.3008, 0], ["As", "4c", 0.2497, 0.7608, 0.2889], ["P", "2b", 0, 0.7117, 0.5]], "relaxed_in": "r²SCAN", "starting_structure": "a calculated one from the Open Quantum Materials Database"}, "values": {"sites": {"Cd": {"Vzz_1e21_V_per_m2": 6.33, "asymmetry": 0.2}, "Si": {"Vzz_1e21_V_per_m2": -0.28, "asymmetry": 0.56}, "As1": {"Vzz_1e21_V_per_m2": -14.1, "asymmetry": 0.73, "Vzz_axis": "at 87° to its shortest bond (to Si)", "isotope": "75As", "quadrupole_coupling_size_MHz": 106, "highest_NQR_line_MHz": 57.4}, "As2": {"Vzz_1e21_V_per_m2": -12.9, "asymmetry": 0.84, "Vzz_axis": "at 85° to its shortest bond (to Si)", "isotope": "75As", "quadrupole_coupling_size_MHz": 96.9, "highest_NQR_line_MHz": 53.8}, "P": {"Vzz_1e21_V_per_m2": -5.14, "asymmetry": 0.83}}}, "ground_state": {"method": "r²SCAN", "program": "dft", "energy_above_hull_meV_per_atom": 3, "magnetic_order": "none"}, "notes_on_the_results": {"notes": ["By Löwdin's projections, As1's p orbital along the axis of Vzz holds 1.60 electrons, and the two across it 1.21 each on average; As2's p orbital along the axis of Vzz holds 1.60 electrons, and the two across it 1.22 each on average. These counts move charge from anions to cations, so they compare only between sites with like neighbours, and to about 0.03 electron. They can explain a change of tens of percent in a gradient, but no smaller one.", "Where the asymmetry is near 1, Vzz's sign and axis say little."]}, "run_times": {"this_property": ["r²SCAN single point with electric field gradients (8 atoms, 200 k-points): 14 s on 4 vCPUs (Intel Xeon).", "r²SCAN single point (8 atoms, 200 k-points): 21 s on 4 vCPUs (Intel Xeon).", "Together these used 2.3 vCPU-minutes."]}}